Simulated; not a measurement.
{"formula": "MnGa4", "space_group": "Im-3m", "property": "sound speeds, the Debye temperature, and rough estimates of the thermal conductivity", "method": {"name": "Christoffel's equation for sound, starting from the crystal as relaxed in LDA", "program": "dft", "run_in": "LDA", "by_quantity": ["Debye temperature, longitudinal speed of sound, transverse speed of sound: LDA, from the elastic constants"], "in_general": "The elastic constants, from strained cells in the ground state's own method, give the speeds and the Debye temperature. Cahill's model gives the conductivity of a glass, and Slack's formula a rough one for the crystal, with no scattering calculated and the anharmonicity guessed from Poisson's ratio. In our test on 51 measured crystals, with r²SCAN's elastic constants, Slack's was typically off by a factor of 2.6, either way. The ground state's own program gives the stresses. Our own scripts fit the elastic constants to them, and apply the published formulas."}, "values": {"longitudinal_sound_speed_of_a_polycrystal_in_km/s": 5.6, "shear_sound_speed_of_a_polycrystal_in_km/s": 3.33, "Debye_mean_of_the_sound_speeds_in_km/s": 3.68, "highest_sound_speed_in_any_direction_in_km/s": 5.73, "lowest_sound_speed_in_any_direction_in_km/s": 3.11, "acoustic_impedance_of_a_polycrystal_in_MRayl": 38.4, "Debye_temperature_from_the_elastic_constants_in_K": 434, "least_lattice_thermal_conductivity_at_300_K_by_Cahill's_model_in_W/(m_K)": 0.94, "lattice_thermal_conductivity_at_300_K_by_Slack's_formula_in_W/(m_K)": null}, "structure": {"cell": {"a": 5.45}, "sites": [["Mn", "2a", 0, 0, 0], ["Ga", "8c", 0.25, 0.25, 0.25]], "relaxed_in": "LDA", "starting_structure": "a calculated one from the Materials Project"}, "notes_on_the_results": {"notes": ["Sound, from the elastic constants by the DFT code's LDA: in a polycrystal 5.60 km/s lengthwise and 3.33 in shear, from a bulk modulus of 114 GPa, a shear modulus of 76.0 GPa and a density of 6.85 g/cm³. Its acoustic impedance is 38.4 MRayl.", "The three waves' speeds in km/s are 5.43, 3.49 and 3.49 along a. Over all directions they range from 3.11 to 5.73.", "Debye temperature: 434 K, from a mean speed of 3.68 km/s, which is over the single crystal's directions and weights the slowest waves most.", "Cahill's model gives 0.94 W/(m K) at 300 K for the conductivity that its lattice would have as a glass, which is roughly the least that it could have.", "In LDA it is a metal, whose electrons carry and scatter heat, so Slack's estimate is left out."]}, "run_times": {"this_calculation": ["LDA relaxation in a fixed cell for the elastic constants, 3 runs (10 atoms, 13×13×13 k-mesh, spin-polarised, 1 step): 9 to 94 s each on 16 vCPUs, summing to 3.1 min."]}}